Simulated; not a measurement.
{"subject": "Diffusion of one Mg adatom on bare InP(110)", "series": ["Adatoms on bare InP(110), in which the adatom changes", "Mg adatoms on bare faces of compounds and semiconductors, in which the substrate changes"], "substrate": "The cell has In₃₀P₃₀ and one adatom, in 12.49 × 11.77 Å at 90°, and is 24.3 Å high. The slab was cut from the bulk crystal, with 5 atomic layers and a bare, relaxed back. The lowest 2 are held. Its lattice constants are r²SCAN+rVV10's. The clean slab was relaxed in each semilocal method, also from one random shake, which found nothing lower by over 0.02 eV.", "method": {"r²SCAN+rVV10": "Plane-wave PAW in the DFT code, with a cutoff of 450 eV (the middle of a smooth one), 2 × 2 k-points shifted off Γ, Gaussian smearing of 0.01 eV extrapolated to zero, and a dipole correction. Spin is collinear, with a free moment. Each site and saddle is converged to 0.03 eV/Å on DFT's own forces, and each saddle's DFT curvature along its path is negative or nearly zero, unless a doubt says otherwise. Forces had an SCF tolerance of 1e-6 eV an atom, which is looser than the default. Each energy had the default, and the program's search for lower electronic states.", "rev-vdW-DF2": "Converged in the same way in the same cell, with a cutoff of 420 eV. r²SCAN+rVV10's points didn't give its barriers, so it had a search of its own, from those paths.", "PBEsol": "Converged in the same way in the same cell, with a cutoff of 420 eV. Its points began at r²SCAN+rVV10's, and it had no search of its own for other sites or paths.", "HSE06+D3(BJ)": "Single points on r²SCAN+rVV10's structures, at 420 eV, with the search for lower electronic states. D3 has its published weights, under which its coefficients can jump along a path, so the barriers are HSE06's without it. Only each route's highest saddle was repeated.", "search": "The learned potential PET-MAD-S v1.6.0, corrected to this case's 77 r²SCAN+rVV10 points, proposed the structures. From 17 unlike places it found 3 sites and traced 5 paths between sites. Exchange with the surface's atoms isn't covered. Every energy here is DFT's, but which sites a saddle joins, and the stability of each point in other directions, rest on that corrected potential. Further rounds let routes stop at minima beneath the surface that lie above the lowest site, but DFT converged no lower route, so the sites and routes are the earlier rounds'.", "left_out": "The energies have no zero-point or thermal part, and no spin–orbit coupling. The cell is neutral, and the surface has no defects but those named."}, "known_errors": ["Against 87 measured barriers on flat faces, mostly of metals, r²SCAN+rVV10's median error is 26% (0.08 eV), more often too high than too low, which misses our mark of 20%. Between cases that share an adatom or a substrate and differ by over 0.1 eV, it has the right order in 169 of 186 pairs, with a mean error of 47% of the mean difference. The measurements have errors too, and those of different laboratories sometimes differ severalfold. Only 9 of them aren't on metals (Ge(001), Si(001), TiO2(110), graphene), and there the median error is 31% (0.09 eV), or 26% in PBEsol.", "Against 26 measured adsorption energies of metal atoms, nearly all on metals, r²SCAN+rVV10's median error is 26% (0.53 eV; always guessing the measured median gives 15%), and it binds too strongly in 21. That misses our mark of 10%.", "A harder search from other starts, begun on another potential, was made for 19 random cases of this sort (4 slower ones, on the less symmetric faces above all, had not ended, and may do worse). It changed 1 of 18 barriers by over 0.03 eV (+0.12 eV), and 3 more had a value in only one of the searches. Rearranged structures are only met by chance, and it met one over 0.1 eV below the usual search's lowest in 4 of those cases. In one its lowest site was 0.1 eV (3%) lower.", "Thicker or wider slabs of this sort weren't tried with an adatom."], "meanings": "An adsorption energy is from the clean slab and the free atom, and is negative where the atom binds. A barrier for hopping is the highest saddle on the lowest route that was found from the adatom's lowest site to a copy of it, less that site's energy. A structure counts as rearranged, and not as a site, if an atom of the slab has left its place, or if the adatom lies over 2 Å below where it would touch the slab from above (by covalent radii).", "doubts": ["Some of these results are doubtful; see the notes after them."], "energies_eV": {"barrier for hopping, in the easiest direction": {"r²SCAN+rVV10": 0.758, "rev-vdW-DF2": 0.675, "PBEsol": 0.711, "HSE06": 0.779}, "barrier for hopping, in any other direction": {"r²SCAN+rVV10": 1.271, "rev-vdW-DF2": 1.111, "PBEsol": 1.166, "HSE06": 1.22}, "adsorption energy": {"r²SCAN+rVV10": -1.819, "rev-vdW-DF2": -1.489, "PBEsol": -1.682, "HSE06+D3(BJ)": -1.758}, "adsorption energy in the rearranged structure": {"r²SCAN+rVV10": -2.419}}, "agreement_between_methods": ["The barrier for hopping spans 0.104 eV among these 4 methods, or 14% of their mean size.", "The adsorption energy spans 0.330 eV among these 4 methods, or 20% of their mean size.", "They agree on the sign of each energy that more than one of them gives."], "rates_per_second": {"about": "At 25, 100, 250 and 400 °C, for crossing one copy of that saddle from the site that its barrier counts from, by transition-state theory with no tunnelling or recrossing. Every method takes r²SCAN+rVV10's prefactors, which treat the adatom alone, on a held slab, as a quantum harmonic oscillator. The prefactors haven't been checked against measurements, and an error of 0.1 eV in a barrier changes a rate 49-fold at 25 °C and 5.6-fold at 400 °C.", "hopping, in the easiest direction": {"prefactor": "7.3e12, 7.2e12, 7.0e12, 7.0e12 (assumed to be that for hopping in any other direction, so these rates may be tenfold off or more)", "r²SCAN+rVV10": "1.1e0, 4.1e2, 3.5e5, 1.5e7", "rev-vdW-DF2": "2.8e1, 5.5e3, 2.2e6, 6.2e7", "PBEsol": "7.0e0, 1.8e3, 1.0e6, 3.3e7", "HSE06": "5.0e-1, 2.2e2, 2.2e5, 1.0e7", "fastest_over_slowest": "57, 25, 10, 6"}, "hopping, in any other direction": {"prefactor": "7.3e12, 7.2e12, 7.0e12, 7.0e12 (from vibrations of 3.9, 4.8 and 7.6 THz at the site, and 3.3 and 6.1 THz across the saddle)", "r²SCAN+rVV10": "2.4e-9, 4.9e-5, 4.0e0, 2.1e3", "rev-vdW-DF2": "1.2e-6, 7.1e-3, 1.4e2, 3.4e4", "PBEsol": "1.4e-7, 1.3e-3, 4.1e1, 1.3e4", "HSE06": "1.7e-8, 2.4e-4, 1.2e1, 5.1e3", "fastest_over_slowest": "5.1e2, 1.4e2, 35, 16"}}, "routes_in_r²SCAN+rVV10": {"barrier for hopping, in the easiest direction": "The route runs along the [1-10] chains. On the corrected potential the route has 1 move, of 4.2 Å, and advances by (4.2, 0.0) Å.", "barrier for hopping, in any other direction": "The route runs across the [1-10] chains. On the corrected potential the route has 2 moves, of 3.5 and 3.5 Å, and advances by (0.0, -5.9) Å."}, "sites_and_saddles_in_r²SCAN+rVV10": {"lowest site": {"nearest_neighbours_A": "2 P at 2.67, 1 In at 2.77", "height_over_the_clean_slab's_outermost_atom_A": 0.67, "most_displaced_atom_of_the_slab": "In, by 0.80 Å", "adatom's_Bader_charge_e": 1.42, "adatom's_Hirshfeld_moment_muB": 0.0, "highest_filled_and_lowest_empty_level_at_the_sampled_k_points_from_the_vacuum_eV": {"r²SCAN+rVV10": [-4.8, -3.54], "HSE06+D3(BJ)": [-4.94, -3.36]}, "atoms_around_the_adatom_A": "Mg 0.00 0.00 0.00; P 1.97 -1.61 -0.79; P -1.97 -1.61 -0.79; In 0.00 2.70 -0.62; P 0.00 1.32 -2.95; In 0.00 -3.00 -1.49; In 2.02 -0.21 -3.01; In -2.02 -0.21 -3.01"}, "saddle of the hop in the easiest direction": {"energy_over_the_lowest_site_eV": 0.758, "nearest_neighbours_A": "1 P at 2.56, 1 In at 3.14, 1 In at 3.16, 1 In at 3.34", "height_over_the_clean_slab's_outermost_atom_A": 0.75, "most_displaced_atom_of_the_slab": "In, by 0.35 Å", "adatom's_Bader_charge_e": 1.04, "adatom's_Hirshfeld_moment_muB": 0.0, "highest_filled_and_lowest_empty_level_at_the_sampled_k_points_from_the_vacuum_eV": {"r²SCAN+rVV10": [-4.74, -3.84], "HSE06+D3(BJ)": [-4.82, -3.72]}, "adatom's_rough_share_of_the_motion_along_the_path": 0.4, "atoms_around_the_adatom_A": "Mg 0.00 0.00 0.00; P 0.00 -2.39 -0.92; In -1.98 2.19 -1.10; In 1.99 2.19 -1.10; In 0.00 -1.03 -3.17; P -2.05 0.47 -3.04; P 2.06 0.47 -3.04; P 0.00 3.73 -0.75"}, "saddle of the hop in another direction": {"energy_over_the_lowest_site_eV": 1.271, "nearest_neighbours_A": "1 P at 2.61, 1 In at 2.79", "height_over_the_clean_slab's_outermost_atom_A": 2.04, "most_displaced_atom_of_the_slab": "In, by 0.55 Å", "adatom's_Bader_charge_e": 0.87, "adatom's_Hirshfeld_moment_muB": 0.43, "highest_filled_and_lowest_empty_level_at_the_sampled_k_points_from_the_vacuum_eV": {"r²SCAN+rVV10": [-4.47, -3.48], "HSE06+D3(BJ)": [-4.57, -3.28]}, "adatom's_rough_share_of_the_motion_along_the_path": 0.78, "atoms_around_the_adatom_A": "Mg 0.00 0.00 0.00; P 1.42 0.37 -2.16; In -0.68 -1.22 -2.42; P -2.60 0.44 -2.04; In 3.62 -0.74 -2.67; In 1.49 1.79 -4.29"}, "rearranged structure": {"energy_over_the_lowest_site_eV": -0.6, "nearest_neighbours_A": "1 P at 2.43, 2 P at 2.49", "height_over_the_clean_slab's_outermost_atom_A": -0.64, "most_displaced_atom_of_the_slab": "In, by 3.31 Å, with its neighbours 2 P at 2.79, 1 In at 3.08, 1 P at 3.30, 1 Mg at 3.50 Å", "adatom's_Bader_charge_e": 1.59, "adatom's_Hirshfeld_moment_muB": 0.0, "highest_filled_and_lowest_empty_level_at_the_sampled_k_points_from_the_vacuum_eV": {"r²SCAN+rVV10": [-5.23, -3.63]}, "atoms_around_the_adatom_A": "Mg 0.00 0.00 0.00; P 0.00 -1.76 -1.68; P 1.97 1.41 0.57; P -1.97 1.41 0.57; In 0.00 3.19 1.42; In 0.00 -0.25 -3.72; In -2.06 2.71 -1.65; In 2.06 2.71 -1.65; In -2.07 -3.20 -1.58; In 2.07 -3.20 -1.58; In -4.18 0.28 0.05; In 4.18 0.28 0.05"}}, "in_the_other_searches": {"rev-vdW-DF2": {"lowest site": {"nearest_neighbours_A": "2 P at 2.68, 1 In at 2.79", "size_of_the_adatom's_moment_muB": 0.0}, "saddle of the easiest hop": {"nearest_neighbours_A": "1 P at 2.60, 2 In at 3.23, 1 In at 3.44", "size_of_the_adatom's_moment_muB": 0.0}}}, "clean_surface": {"band_edges_on_a_Γ_centred_2x2_mesh_from_the_vacuum_eV": {"r²SCAN+rVV10": [-5.41, -4.07], "HSE06+D3(BJ)": [-5.6, -3.91]}, "the_same_at_the_k_points_of_the_adatom's_runs,_which_can_miss_the_edges": {"r²SCAN+rVV10": [-5.66, -3.79], "HSE06+D3(BJ)": [-5.86, -3.61]}}, "free_atom": {"moment_muB": {"r²SCAN+rVV10": 0.0, "rev-vdW-DF2": 0.0, "PBEsol": 0.0, "HSE06+D3(BJ)": 0.0}}, "notes_on_the_results": {"doubts": ["The search met a structure in which the atom has gone beneath the surface, or displaced or reacted with its atoms, and which is 0.60 eV lower in r²SCAN+rVV10. So any barriers are those of a metastable adatom, and the barrier to that structure, which wasn't calculated, may be lower.", "For the saddle of the hop in another direction, the program warned in r²SCAN+rVV10 of cancelled moments."]}, "run_times": ["r²SCAN+rVV10 relaxation of a clean slab (60 atoms): 77 s on 16 vCPUs (AMD EPYC).", "search for sites and paths on the learned potential PET-MAD-S v1.6.0 (61 atoms): 112 s on 8 vCPUs (AMD EPYC).", "r²SCAN+rVV10 single points that steer the search in the DFT code, 20 runs (61 atoms): 10 to 24 s each on one H100.", "search for sites and paths on the learned potential PET-MAD-S v1.6.0, corrected to the DFT points so far, 11 runs (61 atoms): 177 to 1,309 s each on 8 vCPUs (AMD EPYC, Intel Xeon).", "r²SCAN+rVV10 points that settle a minimum, and its search for lower states, in the DFT code, 3 runs (61 atoms): 26 to 53 s each on one H100.", "r²SCAN+rVV10 points that settle a saddle, and its search for lower states, in the DFT code, 6 runs (61 atoms): 26 to 77 s each on one H100.", "r²SCAN+rVV10 single point of a clean slab, with the search for lower states, in the DFT code (60 atoms): 274 s on 16 vCPUs (Intel Xeon).", "r²SCAN+rVV10 states of a free atom in the DFT code (1 atoms): 36 s on 8 vCPUs (AMD EPYC).", "r²SCAN+rVV10 single point of a clean slab, for its band edges, in the DFT code (60 atoms): 9 s on one H200.", "r²SCAN+rVV10 single points for the adatom's vibrations in the DFT code, 2 runs (61 atoms): 25 to 26 s each on one H100.", "rev-vdW-DF2 relaxation of a clean slab, 2 runs (60 atoms): 17 to 62 s each on 16 vCPUs (AMD EPYC).", "rev-vdW-DF2 single point of a clean slab, with the search for lower states, in the DFT code (60 atoms): 73 s on 16 vCPUs (AMD EPYC).", "rev-vdW-DF2 states of a free atom in the DFT code (1 atoms): 15 s on 8 vCPUs (AMD EPYC).", "rev-vdW-DF2 points that settle a minimum, and its search for lower states, in the DFT code (61 atoms): 24 s on one H100.", "rev-vdW-DF2 points that settle a saddle, and its search for lower states, in the DFT code, 4 runs (61 atoms): 28 to 53 s each on one H100.", "rev-vdW-DF2 single points that steer the search in the DFT code, 10 runs (61 atoms): 11 to 20 s each on one H100.", "PBEsol relaxation of a clean slab, 2 runs (60 atoms): 11 to 44 s each on 16 vCPUs (AMD EPYC).", "PBEsol single point of a clean slab, with the search for lower states, in the DFT code (60 atoms): 38 s on 16 vCPUs (AMD EPYC).", "PBEsol states of a free atom in the DFT code (1 atoms): 6 s on 8 vCPUs (AMD EPYC).", "PBEsol points that settle a minimum, and its search for lower states, in the DFT code (61 atoms): 22 s on one H100.", "PBEsol points that settle a saddle, and its search for lower states, in the DFT code, 4 runs (61 atoms): 29 to 36 s each on one H100.", "HSE06+D3(BJ) single point of a clean slab, with the search for lower states, in the DFT code (60 atoms): 29 s on one H200.", "HSE06+D3(BJ) states of a free atom in the DFT code (1 atoms): 37 s on 8 vCPUs (AMD EPYC 9755).", "HSE06+D3(BJ) single point of a clean slab, for its band edges, in the DFT code (60 atoms): 9 s on one H200.", "HSE06+D3(BJ) single points, with the search for lower states, in the DFT code (61 atoms): 104 s on one H100."]}